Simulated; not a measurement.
{"formula": "Ag2OF3", "space_group": "P-1", "property": "band gap and magnetic moments under pressure", "method": {"name": "r²SCAN+rVV10, from cells of slightly less and more volume with the shape and atoms relaxed, at 0 K", "program": "dft", "known_error": "In our tests of r²SCAN on nine mostly stiff crystals without moments, the gap's dE/d ln V was on average 1.0 eV from the measured one and its dE/dP 7 meV per GPa, though a soft crystal's error per GPa can be many times that, and those tests say nothing of a magnet's slopes."}, "notes": ["The remaining notes are on the crystal's structure and ground state.", "Without a U, the gap in r²SCAN+rVV10 of a compound with moments on an open d shell can be several times too narrow.", "r²SCAN+rVV10 can choose the wrong magnetic order, or give one to a crystal that really has none."], "caution": "The crystal's structure or ground state is in some doubt; see the notes after the results.", "values": {"gap_slope_with_pressure_meV_per_GPa": -44.7, "gap_slope_with_log_volume_eV": 1.92, "least_direct_gap_slope_with_log_volume_eV": 1.69, "log_moment_slope_with_log_volume": 0.37, "hydrostatic_bulk_modulus_GPa": 43.0}, "structure": {"cell": {"a": 4.157, "b": 6.611, "c": 6.631, "alpha": 110.39, "beta": 102.48, "gamma": 93.69}, "sites": [["Ag", "2i", 0.3666, 0.1317, 0.1747], ["Ag", "2i", 0.0621, 0.4214, 0.756], ["O", "2i", 0.3991, 0.9836, 0.5505], ["F", "2i", 0.0436, 0.1686, 0.8743], ["F", "2i", 0.4336, 0.5607, 0.2346], ["F", "2i", 0.0761, 0.7016, 0.6779]], "relaxed_in": "r²SCAN+rVV10", "starting_structure": "a calculated one from the Alexandria database"}, "ground_state": {"method": "r²SCAN+rVV10", "program": "dft", "energy_above_hull_meV_per_atom": 43, "band_gap_eV": 0.35, "magnetic_order": "antiferromagnetic"}, "notes_on_the_results": {"notes": ["With 1% less and more volume (steps of 0.01 in ln V), and the shape and atoms relaxed, in the same magnetic order, the pressure changes by +0.45 and −0.41 GPa, which is a bulk modulus of 43.0 GPa. Each 1% of volume changes a by 0.03%, b by 0.17% and c by 0.48%, and the angles too.", "The r²SCAN+rVV10 gap changes by −19 meV when squeezed and by +19 meV when stretched, so dE/d ln V is 1.92 eV and dE/dP is −44.7 meV per GPa.", "The least direct gap changes by −16 meV when squeezed and by +17 meV when stretched, so its dE/d ln V is 1.69 eV and its dE/dP is −39.3 meV per GPa.", "The integral of the spin density's size, which is 0.27 μB per atom, changes by −0.37% when squeezed and by +0.37% when stretched, so d ln m/d ln V is 0.37.", "The remaining notes are on the crystal's structure and ground state.", "The crystal's relaxation moved far from the starting structure.", "The crystal's strongest bonds, judged by their lengths, formed layers before its relaxation, and now form a three-dimensional network."]}, "run_times": {"this_property": ["r²SCAN+rVV10 relaxation in a fixed cell, 9 runs (24 atoms, 150 k-points, spin-polarised): from 41 s (2 steps) to 1.8 min (6 steps) on 16 vCPUs (AMD EPYC), summing to 11 min.", "r²SCAN+rVV10 single point with band energies, 3 runs (24 atoms, 150 k-points, bands at 38 k-points, spin-polarised): 23 to 38 s each on 16 vCPUs (AMD EPYC), summing to 92 s.", "Together these used 3.4 vCPU-hours."]}}